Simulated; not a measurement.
{"formula": "MnAu4", "space_group": "Immm", "property": "magnetic ground state among collinear orders", "method": {"name": "r²SCAN", "program": "dft", "known_error": "On metals of V to Ni other than oxides and halides in our tests, it told rightly whether a magnet has a net moment or is an antiferromagnet in 82 of 96, made strong magnets' net moments 14% too large on average, and gave moments to 13 of 22 that have no magnetic order. Its competing phases and elements may have used any of our builds. Put on one zero, their energies agreed within 0.13 meV per atom in nine of ten, but about one magnetic run in fifty ended in another state."}, "notes": ["The moments are spins alone, and a site's is that within a sphere whose radius is about 0.4 of its atom's shortest bond.", "A label such as Au2 counts that element's sites, in the structure's order.", "The values with spin–orbit coupling rest on a further run, with no atom moved and the spins started along c. All the others leave it out.", "The polarisation is averaged over about 0.1 eV.", "Moments that are too large can reverse the polarisation's sign, as they do in iron.", "In our tests r²SCAN made most magnetic metals' net moments too large, a few by over half. A weak moment can be several times too large, and even a large one may not be real."], "caution": "Some of these results are doubtful; see the notes after them.", "values": {"magnetic_order": "ferromagnetic", "kind_of_order_is_decided_in_this_method": true, "net_moment_μB_per_formula_unit": 4.28, "magnetisation_T": 0.58, "site_moments_μB": {"Mn": 4.22, "Au2": 0.04}, "spin_polarisation_at_fermi_level_percent": 10, "with_spin_orbit": {"sizes_of_spin_moments_μB": {"Mn": 4.21}, "net_spin_moment_μB_per_formula_unit": 4.3}, "without_it_on_the_same_k_points": {"sizes_of_spin_moments_μB": {"Mn": 4.23}, "net_spin_moment_μB_per_formula_unit": 4.34}, "list_of_orders": [{"order": "parallel spins", "energy_meV_per_magnetic_atom": 0}, {"order": "spins opposed in none of the Mn–Mn pairs at 3.41 Å, none at 3.49 Å and half at 7.63 Å", "energy_meV_per_magnetic_atom": 19.2}, {"order": "spins opposed in none of the Mn–Mn pairs at 3.41 Å, none at 3.49 Å and all at 7.63 Å", "energy_meV_per_magnetic_atom": 45}, {"order": "spins opposed in all of the Mn–Mn pairs at 3.41 Å, all at 3.49 Å and half at 7.63 Å", "energy_meV_per_magnetic_atom": 99}]}, "measured": ["Measured on MnAu4 (I4/m): ordered moment 4.15 μB (for Mn).", "Measured on Au4Mn (I4/m): saturation moment per atom 0.83 μB (macroscopic magnetization).", "Measured on MnAu4 (Ni4Mo type, I4/m): saturation moment per atom 0.83 μB (0 K, ordered state).", "Measured on MnAu4 (Ni4Mo type, I4/m): saturation moment per atom 0.83 μB (extrapolated to 0 K)."], "structure": {"cell": {"a": 3.408, "b": 3.489, "c": 14.465}, "sites": [["Mn", "2a", 0, 0, 0], ["Au", "4i", 0, 0, 0.1983], ["Au", "4i", 0, 0, 0.4044]], "relaxed_in": "r²SCAN", "starting_structure": "a calculated one from the Alexandria database"}, "ground_state": {"method": "r²SCAN", "program": "dft", "energy_above_hull_meV_per_atom": 16}, "notes_on_the_results": {"notes": ["By their coarse meshes of k-points, the list's energies can be several meV off.", "The crystal's structure is within 0.1 Å of space group I4/mmm.", "The crystal lies 16 meV per atom above another structure of this formula, one from the Materials Project in space group I4/m.", "This is the lowest state found from ten collinear starts. The list's distances and energies, per Mn, are from rougher runs with fewer k-points, on the structure relaxed from parallel spins. With the two compared states relaxed and with the full k-points, the best other state of short period (spins opposed in none of the pairs at 3.41 Å, none at 3.49 Å and all at 7.63 Å) lies 50 meV per Mn higher. An order that turns over less often, as with two layers up and two down, or unevenly, as with one spin in four, lies closer to parallel spins, at +23 meV per Mn with the full k-points, but isn't counted as the best other state. The list leaves out further states, from +111 up."]}}